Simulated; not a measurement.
{"formula": "Ba2Mn(BO3)2", "space_group": "C2/m", "property": "effective masses", "method": {"name": "r²SCAN+U without spin–orbit coupling or phonons, as the bare bands' conductivity masses, averaged over each edge's carriers at 300 K", "program": "The DFT code and BoltzTraP2 26.3.1"}, "notes": ["A carrier's mass is the harmonic mean over directions.", "The distance to the next band is the least at one k-point, among the states within 0.1 eV of the edge.", "The masses are averaged over magnetic domains.", "The moments are held in their order, which a real crystal may have lost at 300 K. Another order, even of nearly the same energy, can halve or double a heavy mass.", "These masses can depend strongly on the U, and with the same U two codes differed by a quarter in one of our tests. Real carriers in such a crystal may hop as small polarons, which are left out.", "The remaining notes are on the crystal's structure and ground state.", "In our tests on oxides of divalent Mn or Ni, the gap in r²SCAN with a U was mostly too narrow, by up to 1.8 eV.", "r²SCAN+U can choose the wrong magnetic order, or give one to a crystal that really has none."], "caution": "Some of these results are doubtful; see the notes after them.", "values": {"electron_mass_mₑ": 1.1, "electron_masses_by_direction_mₑ": {"at 23° from the normal to the ab plane": 0.63, "along b": 1.7, "along [10−1]": 1.9}, "electron_density_of_states_mass_mₑ": 1.0, "effective_density_of_conduction_states_at_300_K_per_cm3": 2.7e+19, "distance_to_the_next_conduction_band_of_its_spin_eV": 0.04, "hole_mass_mₑ": 20, "hole_masses_by_direction_mₑ": {"at 5° from a": 15, "along b": 18, "at 5° from the normal to the ab plane": 36}, "hole_density_of_states_mass_mₑ": 13, "effective_density_of_valence_states_at_300_K_per_cm3": 1.2e+21, "distance_to_the_next_valence_band_of_its_spin_eV": 0.38}, "structure": {"cell": {"a": 9.514, "b": 5.352, "c": 6.391, "beta": 118.4}, "sites": [["Ba", "4i", 0.215, 0, 0.6805], ["Mn", "2a", 0, 0, 0], ["B", "4i", 0.4284, 0, 0.2355], ["O", "4i", 0.271, 0, 0.1888], ["O", "8j", 0.0078, 0.2764, 0.2555]], "relaxed_in": "r²SCAN+U (U = 1.7 eV on Mn)", "starting_structure": "a calculated one from the Open Quantum Materials Database"}, "ground_state": {"method": "r²SCAN+U", "program": "dft", "energy_above_hull_meV_per_atom": 0, "magnetic_order": "antiferromagnetic"}, "notes_on_the_results": {"notes": ["The magnetic cell is twice as large as the crystal's primitive cell. That folds the bands, so the next band can be the same one, brought from another wavevector."], "on_the_method": {"known_error": "We have no test on magnets or on bands as narrow as its holes', whose masses depend strongly on the functional and the U, and whose real carriers often hop as small polarons."}}, "run_times": {"this_property": ["r²SCAN+U single point with band energies, 5 runs (22 atoms, 144 k-points, spin-polarised): from 36 s (bands at 101 k-points) to 99 s (bands at 298 k-points) on 16 vCPUs (AMD EPYC), summing to 6.2 min.", "BoltzTraP2, band interpolation and Boltzmann transport (22 atoms, 10 bands, 632 irreducible k-points): 9 s on 4 vCPUs (Intel Xeon).", "Together these used 1.7 vCPU-hours."]}}